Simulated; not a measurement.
{"formula": "Cs2Pd3Te4", "space_group": "Fmmm", "property": "phonon spectrum", "method": {"name": "harmonic phonons by finite displacements in r²SCAN+rVV10", "program": "The DFT code for the forces and phonopy 4.13 for the interpolation, with our own scripts for the force constants and sums", "known_error": "In our tests of r²SCAN on insulators without moments, the highest optical frequency at Γ, without any longitudinal shift, was typically 1.3% from the measured one (91 crystals) and the entropy at 298 K 1.2% (62), with nine in ten within about 6 and 4%, but one soft polar mode was 30% too low."}, "notes": ["The force constants are from frozen waves at 5 distinct wavevectors, on a superlattice that is at least 13 Å across.", "The LO–TO splitting is from Born charges and ε∞ found by perturbation theory with r²SCAN.", "The sums over the modes are given whether or not the crystal survives to each temperature, and leave out anharmonicity and thermal expansion.", "An instability between the calculated wavevectors could be missed, as could a weak one to a uniform strain.", "The Debye temperature is that of a Debye spectrum with the same mean frequency, and can lie far from the usual one, which rests on the sound waves.", "The dispersion's lines are in the reciprocal axes of the conventional cell, and run from Γ up to the wave that doubles the primitive cell. A point with * is interpolated, which is least sure for the lowest branches, and can make a real mode imaginary. At ζ = 0 the longitudinal modes have their shift for that direction.", "Wavevectors q are in the reciprocal axes of the conventional cell. After ≡ comes the shortest equivalent one.", "The values leave out spin–orbit coupling.", "The remaining notes are on the crystal's structure and ground state.", "Without spin–orbit coupling, a narrow gap in r²SCAN+rVV10 of a compound of Sb, Te, Hg or Tl can be too wide as well as too narrow."], "caution": "Some of these results are doubtful; see the notes after them.", "values": {"has_imaginary_modes": null, "highest_frequency_cm-1": 213, "optical_frequencies_at_gamma_cm-1": [43, 52, 55, 59, 62, 64, 66, 66, 69, 79, 84, 84, 112, 113, 129, 131, 140, 161, 178, 179, 186, 200, 202, 213], "frequencies_at_zone_boundary_cm-1": {"q = (0, 0, 1)": [9, 22, 26, 45, 50, 52, 59, 62, 65, 66, 67, 70, 84, 84, 84, 112, 113, 130, 130, 139, 160, 178, 180, 188, 201, 203, 213], "q = (1/2, 1/2, 1/2)": [31, 36, 40, 45, 48, 53, 53, 54, 56, 64, 65, 72, 72, 76, 85, 113, 127, 133, 134, 143, 148, 181, 183, 184, 201, 207, 210], "q = (1, 0, 0) ≡ (0, 1, 1)": [32, 34, 36, 45, 45, 50, 51, 55, 56, 60, 69, 71, 72, 76, 86, 113, 125, 134, 136, 141, 151, 180, 183, 184, 203, 204, 210], "q = (0, 1, 0)": [32, 36, 38, 49, 49, 51, 54, 56, 58, 64, 69, 71, 72, 75, 87, 113, 123, 134, 137, 139, 151, 180, 183, 183, 202, 206, 211]}, "dispersion_cm-1": {"(ζ, 0, 0)": {"ζ = 0": [0, 0, 0, 43, 52, 55, 59, 64, 66, 66, 68, 69, 79, 84, 84, 112, 113, 129, 131, 140, 161, 178, 179, 186, 200, 203, 213], "ζ = 1/2*": [25, 29, 42, 47, 52, 52, 53, 54, 55, 59, 64, 70, 72, 79, 82, 115, 126, 133, 135, 142, 149, 181, 183, 184, 200, 207, 210], "ζ = 1": [32, 34, 36, 45, 45, 50, 51, 55, 56, 60, 69, 71, 72, 76, 86, 113, 125, 134, 136, 141, 151, 180, 183, 184, 203, 204, 210]}, "(0, ζ, 0)": {"ζ = 0": [0, 0, 0, 43, 52, 55, 59, 62, 66, 66, 69, 71, 79, 84, 84, 112, 113, 129, 131, 140, 161, 178, 179, 186, 201, 202, 213], "ζ = 1/2*": [18, 20, 37, 38, 49, 53, 57, 58, 64, 66, 68, 70, 79, 80, 86, 113, 118, 132, 134, 138, 157, 179, 181, 185, 202, 203, 212], "ζ = 1": [32, 36, 38, 49, 49, 51, 54, 56, 58, 64, 69, 71, 72, 75, 87, 113, 123, 134, 137, 139, 151, 180, 183, 183, 202, 206, 211]}, "(0, 0, ζ)": {"ζ = 0": [0, 0, 0, 50, 52, 55, 59, 62, 64, 66, 67, 69, 79, 84, 84, 112, 113, 129, 131, 140, 161, 178, 179, 187, 200, 202, 213], "ζ = 1/2*": [6, 15, 21, 47, 52, 52, 57, 64, 64, 66, 68, 70, 81, 84, 84, 112, 113, 129, 131, 140, 161, 178, 179, 187, 200, 203, 213], "ζ = 1": [9, 22, 26, 45, 50, 52, 59, 62, 65, 66, 67, 70, 84, 84, 84, 112, 113, 130, 130, 139, 160, 178, 180, 188, 201, 203, 213]}}, "density_of_states": {"bin_width_cm-1": 20, "percent_of_modes": [2, 8, 22, 18, 5, 5, 12, 5, 2, 10, 11]}, "mean_frequency_cm-1": 104, "mean_frequency_by_element_cm-1": {"Cs": 53, "Pd": 129, "Te": 110}, "debye_temperature_of_the_mean_frequency_K": 199, "widest_gap_cm-1": 25, "branch_groups": [{"branches": 15, "range_cm-1": [0, 87], "kinetic_energy_percent": {"Cs": 40, "Te": 30, "Pd": 30}}, {"branches": 6, "range_cm-1": [112, 161], "kinetic_energy_percent": {"Te": 98}}, {"branches": 3, "range_cm-1": [178, 188], "kinetic_energy_percent": {"Pd": 70, "Te": 30}}, {"branches": 3, "range_cm-1": [200, 213], "kinetic_energy_percent": {"Pd": 76, "Te": 24}}], "zero_point_energy_meV_per_atom": 19.3, "vibrational_free_energy_meV_per_atom": {"50 K": 17, "100 K": 9, "200 K": -23, "298 K": -67, "600 K": -244, "1000 K": -539}, "vibrational_entropy_J_per_K_mol_atoms": {"50 K": 10.4, "100 K": 22.3, "200 K": 37.6, "298 K": 47.2, "600 K": 64.4, "1000 K": 77.0}, "isochoric_heat_capacity_J_per_K_mol_atoms": {"50 K": 13.6, "100 K": 20.2, "200 K": 23.5, "298 K": 24.3, "600 K": 24.8, "1000 K": 24.9}, "isochoric_specific_heat_at_298_K_J_per_g_K": 0.199, "mean_on_site_force_constant_N_per_m": {"Cs": 24, "Pd": 132, "Te": 111}, "rms_displacement_along_one_axis_at_298_K_Å": null, "rms_displacement_along_one_axis_at_0_K_Å": null, "rms_displacement_by_axis_at_298_K_Å": null}, "structure": {"cell": {"a": 6.856, "b": 11.905, "c": 14.433}, "sites": [["Cs", "8i", 0, 0, 0.3569], ["Pd", "4a", 0, 0, 0], ["Pd", "8e", 0.25, 0.25, 0], ["Te", "16m", 0, 0.1667, 0.1201]], "relaxed_in": "r²SCAN+rVV10", "starting_structure": "a calculated one, made by putting other elements into a structure from the Materials Project or the Crystallography Open Database and relaxing it with the learned potential PET-OMat"}, "ground_state": {"method": "r²SCAN+rVV10", "program": "dft", "energy_above_hull_meV_per_atom": 0, "magnetic_order": "none"}, "notes_on_the_results": {"notes": ["The optical frequencies at Γ are without the shift of the longitudinal modes, which takes none above the highest.", "The zone's boundary is listed only where a wave doubles the cell. The softest mode there has 49% of its kinetic energy on Te, 32% on Pd and 19% on Cs, and moves the atoms mostly along a.", "A mode at Γ or on the zone's boundary is too soft, beside the calculation's noise, to be sure of its frequency or that it's real, so the displacements are unsettled and may be far off, and the sums at 50 to 200 K are less sure than the rest."]}, "run_times": {"this_property": ["r²SCAN+rVV10 single point (9 atoms, 6×6×6 k-mesh): 41 s on 4 vCPUs (Intel Xeon).", "r²SCAN+rVV10 single point, 43 runs: from 25 s to 1.7 min (both of those: 18 atoms, 108 k-points) on 16 vCPUs, summing to 38 min.", "r²SCAN DFPT permittivity and Born charges with their ground state (9 atoms, 96 k-points, further k-points of its own for the field's response): 69 s on 16 vCPUs (Intel Xeon).", "phonopy, phonon spectrum and thermal properties from given force constants (9 atoms): 2 s on 4 vCPUs (Intel Xeon).", "phonopy, phonon density of states from given force constants (9 atoms): 2 s on 4 vCPUs (Intel Xeon).", "phonopy, phonon dispersion from given force constants (9 atoms): 1 s on 4 vCPUs (Intel Xeon).", "Together these used 11 vCPU-hours."]}}